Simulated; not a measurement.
{"formula": "LaVO3", "space_group": "P2_1/c", "property": "vacancy", "of": {"defect": "La vacancy", "charge": 0}, "method": {"name": "r²SCAN+U (U = 1 eV on V) supercell, relaxed in a fixed cell", "program": "dft"}, "notes": ["Only the neutral defect was calculated, though in a crystal with a gap a charged one may cost less.", "The remaining notes are on the crystal's structure and ground state.", "In our tests on oxides, the gap in r²SCAN with a U missed measured ones by 0.5 eV on average, and was about as often too wide as too narrow.", "r²SCAN+U can choose the wrong magnetic order, or give one to a crystal that really has none.", "With a U, an order of the d orbitals can distort a crystal far more than it really does."], "caution": "The crystal's structure or ground state is in some doubt; see the notes after the results.", "structure": {"cell": {"a": 5.558, "b": 5.501, "c": 9.679, "beta": 124.84}, "sites": [["La", "4e", 0.2464, 0.0289, 0.7505], ["V", "2a", 0, 0, 0], ["V", "2d", 0.5, 0, 0.5], ["O", "4e", 0.1757, 0.2186, 0.4593], ["O", "4e", 0.2363, 0.7179, 0.4581], ["O", "4e", 0.3293, 0.0133, 0.2534]], "relaxed_in": "r²SCAN+U (U = 1 eV on V)", "starting_structure": "a measured one from the Crystallography Open Database"}, "values": {"formation_energy_with_its_atom_put_in_its_element_eV": null, "element_as": null, "change_of_net_moment_muB": null}, "ground_state": {"method": "r²SCAN+U", "program": "dft", "energy_above_hull_meV_per_atom": 0, "magnetic_order": "antiferromagnetic"}, "notes_on_the_results": {"notes": ["Its energy isn't settled. Of the 28 atoms over 5.0 Å away, it moves 5 by more than the 0.5 Å that is allowed. The largest such move is O's 0.53 Å, so the supercell may be too small for it, or the crystal unstable. It changes how the orbitals are filled over 5.0 Å away, so the supercell has left the crystal's state. In a supercell of 80 atoms that repeats every 11.0 Å, the calculation gave 6.63 eV for the vacancy, against double hcp La (space group P6_3/mmc). The cell's net moment changed by 1.00 μB. A lone vacancy's energy in this crystal may be very different, so nothing here counts as a value. A learned potential (PET-OMat) gave DFT its first guess. Two further starting structures for DFT had a new bond between two of the vacancy's anions. Those gave no clearly lower form.", "The remaining notes are on the crystal's structure and ground state.", "The crystal's structure is within 0.1 Å of space group Pnma.", "The crystal's relaxation began in space group Pnma with 20 atoms in the primitive cell, and didn't keep that symmetry.", "The lowest calculated mixture of competing phases rests on the fitted energy of V, with which that metal's compounds are usually off by 0.1 eV for each of its atoms, and seldom by over 0.3. Alloys and other metal-rich compounds of V are left out in r²SCAN+U, and one of them might lower the mixture."]}, "run_times": {"this_property": ["The learned potential PET-OMat, relaxations of a supercell with a vacancy (79 atoms, 1 defect position): 1.9 min on 16 vCPUs (AMD EPYC).", "r²SCAN+U relaxation in a fixed cell, 14 runs (6 k-points, spin-polarised): from 2.2 min (80 atoms, 7 steps) to 11 min (79 atoms, 23 steps) on 16 vCPUs (AMD EPYC), summing to 1.7 h.", "r²SCAN+U single point (20 atoms, 24 k-points, spin-polarised): 22 s on 4 vCPUs (AMD EPYC).", "r²SCAN+U single point, 4 runs (spin-polarised): from 13 s (20 atoms, 64 k-points) to 2.5 min (80 atoms, 16 k-points) on 16 vCPUs (AMD EPYC), summing to 6.9 min.", "r²SCAN+U relaxation in a fixed cell, with its SCF unconverged (79 atoms, 6 k-points, spin-polarised): 8.4 min on 16 vCPUs (AMD EPYC).", "Together these used 32 vCPU-hours.", "Its runs, timed or not, include those on the perfect crystal, but not any shared ones behind its element's energy."]}}